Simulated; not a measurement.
{"formula": "YPdAs", "space_group": "P6_3mc", "property": "electric field gradients and quadrupole couplings", "method": {"name": "r²SCAN", "program": "dft", "known_error": "In our tests on 74 crystals, 83 quadrupole couplings of various elements lay typically 10% from the measured ones, and within 25% four times in five, though small ones can be far off."}, "notes": ["The gradients are for atoms at rest. Vzz is the tensor's principal value of largest size. A coupling is the size of eQVzz/h, for the isotope's tabulated quadrupole moment Q (Stone, IAEA, INDC(NDS)-0833, 2021)."], "caution": "Some of these results are doubtful; see the notes after them.", "structure": {"cell": {"a": 4.308, "c": 7.436}, "sites": [["Y", "2a", 0, 0, 0], ["Pd", "2b", "1/3", "2/3", 0.2267], ["As", "2b", "1/3", "2/3", 0.7737]], "relaxed_in": "r²SCAN", "starting_structure": "a calculated one from the Open Quantum Materials Database"}, "values": {"sites": {"Y": {"Vzz_1e21_V_per_m2": 0.46, "asymmetry": 0.0}, "Pd": {"Vzz_1e21_V_per_m2": null}, "As": {"Vzz_1e21_V_per_m2": -2.81, "asymmetry": 0.0, "Vzz_axis": "along c", "isotope": "75As", "quadrupole_coupling_size_MHz": 21.1, "highest_NQR_line_MHz": 10.6}}}, "ground_state": {"method": "r²SCAN", "program": "dft", "energy_above_hull_meV_per_atom": 17, "magnetic_order": "none"}, "notes_on_the_results": {"notes": ["In 10²¹ V/m², Vzz comes out as +12.7 (asymmetry 0.00) at Pd. That isn't given as a value, since it's what is left of large parts that cancel, on which our codes have disagreed.", "By Löwdin's projections, As's p orbital along the axis of Vzz holds 1.37 electrons, and the two across it 1.31 each on average. These counts move charge from anions to cations, so they compare only between sites with like neighbours, and to about 0.03 electron. In our tests an imbalance of under 0.2 electron followed the gradient poorly.", "At Y, a coarser mesh of k-points may change the gradient by up to a quarter, or by 0.04 × 10²¹ V/m² where it is small.", "The remaining notes are on the crystal's structure and ground state.", "Another structure of this formula, one built by analogy with a form of TbPdAs, in space group Pnma, lies 17 meV per atom below the crystal."]}, "run_times": {"this_property": ["r²SCAN single point with electric field gradients, 2 runs (6 atoms): 34 s (2,025 k-points) and 78 s (3,971 k-points) on 4 vCPUs (Intel Xeon).", "r²SCAN single point (6 atoms, 1,008 k-points): 29 s on 4 vCPUs (Intel Xeon).", "Together these used 9.4 vCPU-minutes."]}}